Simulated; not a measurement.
{"film": "hydrogenated amorphous silicon carbonitride (SiCN:H) with 21% H", "guest": "Cr", "charge": "0", "method": "Plane-wave PAW DFT in our DFT code, at Γ, in fixed periodic cells with one added atom of the guest. Many starts were proposed by a learned potential, and r²SCAN found every structure here, with a cutoff of 330 eV, coarse grids and a held total spin. Energies are single points at those structures, with a free spin and the program's search for lower electronic states, in r²SCAN, r²SCAN+rVV10 and PBEsol at 570 eV, and in HSE06 and DD-PBE0 at 510 eV. (The cutoffs are smooth, and the program's warnings quote their upper ends, 10% higher.) Another method may prefer another site, spin or path than r²SCAN's. DD-PBE0 is PBE0 with 1/ε∞ of exact exchange, here 0.23. A full shell with a wide gap was tested for a magnetic state only in r²SCAN. There is no spin–orbit coupling, and no thermal or zero-point term. A cell's highest filled and lowest empty Kohn–Sham levels are given where they lie at the guest, shifted for its images, which can put them outside the gap.", "cells": "The film is modelled by 5 periodic cells, with no surface, which were chosen from 12 for a low energy and a wide gap. Each was built from chosen groups, with no dangling bond, by Wooten, Winer and Weaire's bond switching on our own rough springs, at a chosen 2.35 g/cm³, so its chemistry is assumed, and a deposited film has more defects. The learned potential PET-MAD-S 1.6 then relaxed each, with or without a brief anneal, and kept whichever of 60 or more local disturbances lowered it, and r²SCAN+rVV10 relaxed it to zero stress. This record uses 2 of them. Once relaxed, the first has one twofold N.", "check_against_measurements": "This film and charge haven't been checked. In the method's main check, which it missed, singly charged ions' barriers in SiO₂ and As₂Se₃ were about a quarter too low. Six looser comparisons were from 56% too low to 31% too high, and four disputed or doubtful measurements were missed by factors of 2 to 9.", "known_errors": "Cells' barriers scatter by a median 21% of their mean. A missed chain leaves a barrier too high, and a missed site too low. Searched twice as hard from another seed, 11 barriers under 2.8 eV moved by a mean of 7% (37% at worst). Higher ones are usually too high: 11 moved by a mean of 12% (39% at worst), mostly downwards. The RPA, at r²SCAN's structures, differed from 113 full shells' barriers by a mean of 4%, and VASP's r²SCAN from 14 barriers by 1%. In cells four times as large, 9 barriers at charge +1 moved by a mean of 1.4%, and 3 other saddles weren't found again. Real films have rarer and deeper traps, and other defects, than a few small cells do.", "film_alone": {"atoms_in_a_cell": {"Si": 46, "N": 32, "C": 26, "H": 28}, "density_g_per_cm3": 2.51, "r²SCAN_permittivity_at_Γ_as_a_median_of_three_cells": {"static": 7.48, "optical": 4.29}, "gap_at_Γ_eV": {"r²SCAN": 3.16, "r²SCAN+rVV10": 3.14, "PBEsol": 2.68, "HSE06": 3.91, "DD-PBE0": 4.5}, "flaws_summed_over_these_cells": {"N with 2 bonds": 1, "C with 5 bonds": 1, "Si with 5 bonds": 1, "N with 4 bonds": 1}}, "definitions": "A cell's barrier is the highest top on the lowest chain of hops found that takes the guest from its lowest site to a site at least 10 Å away, and counts from the lowest site. The search, in r²SCAN, pulled the guest from the low sites in many directions, ran elastic bands between some of them, converged the saddles that mattered, and relaxed to both sides of each. The other methods were run only at the first site and r²SCAN's one or two highest tops, so they can miss their own highest. It's that atom's own barrier, with no field and no other defect. The charge is the whole cell's, and the barrier has no correction for its images. The film's strain energy is that of its atoms as they stand, with the guest taken away, over the untouched film. Its lasting change compares the last site with the first, each emptied and relaxed. Two of the film's atoms count as bonded up to 0.33 Å over their covalent radii's sum, unless both are Si, Ge, B or P and they share two or more N, O or C neighbours. A bond is listed as broken or made only if their distance also changes by over 0.5 Å, and a metal's contacts with metals, Si or Ge aren't listed.", "this_charge's_mean_energy_over_the_stablest_at_mid-gap_eV": {"r²SCAN": 0.0, "HSE06": 0.0}, "mean_barrier_eV": {"r²SCAN": 3.14, "r²SCAN+rVV10": 3.14, "PBEsol": 3.42, "HSE06": 3.05, "DD-PBE0": 3.07}, "methods_spread_percent_of_r²SCAN's": 12, "methods_agree_on_the_cells'_order": true, "rates": {"about": "log₁₀ of the rate a second of such a move, from each method's mean barrier, with an assumed prefactor of 10¹³ a second, no field, and the film and the charge unchanged. An error of 0.2 eV is 1.5 powers of ten at 400 °C.", "100 °C": {"r²SCAN": -29.4, "r²SCAN+rVV10": -29.4, "PBEsol": -33.2, "HSE06": -28.2, "DD-PBE0": -28.5, "r²SCAN's_slowest_and_fastest_cells": [-34.2, -24.8]}, "400 °C": {"r²SCAN": -10.5, "r²SCAN+rVV10": -10.5, "PBEsol": -12.6, "HSE06": -9.8, "DD-PBE0": -10.0, "r²SCAN's_slowest_and_fastest_cells": [-13.1, -7.9]}}, "by_cell": {"cell 1": {"search": "11 paths that a learned potential proposed, 548 pulls (103 of them drawing together atoms of the film that had lost a bond) and 15 bands met 244 sites and 78 converged saddles, in 26,298 force calls, of which the last 4,323 gained little or nothing.", "barrier_eV": {"r²SCAN": 2.8, "r²SCAN+rVV10": 2.8, "PBEsol": 3.12, "HSE06": 2.66, "DD-PBE0": 2.69}, "r²SCAN": {"lowest_site": {"film's_bonds_changed": {"broken": {"Si–N": 3, "Si–H": 1, "Si–C": 2, "C–H": 1}, "made": {"Si–H": 2, "Si–C": 1, "Si–N": 3}}, "neighbours_Å": "H 1.84, N 2.01, N 2.02, C 2.08, N 2.44, Si 2.47", "guest's_Bader_charge_e": 1.31, "cell's_moment_μB": 4.0, "guest's_Hirshfeld_moment_μB": 3.06, "highest_filled_level": {"over_the_film's_valence_edge_eV": 0.57, "share_on_the_guest": 0.25}, "lowest_empty_level": {"over_the_film's_valence_edge_eV": 1.9, "share_on_the_guest": 0.23}, "film's_strain_energy_eV": 1.34, "atoms_within_3.6_Å_of_the_guest_xyz": "H 0.18 -0.31 1.81; N 1.63 -1.14 0.24; N 0.84 1.07 -1.49; C -1.43 -1.35 -0.65; N -1.28 2.00 -0.54; Si 1.73 1.74 0.26; Si 1.72 -0.62 1.84; H -1.89 -1.79 0.24; H -0.78 1.91 1.91; Si -0.57 1.72 -2.19; Si -0.46 -2.48 -1.73; Si -0.76 2.88 0.78; Si -2.73 -0.39 -1.65; Si 2.52 -1.74 -1.11; C 2.29 1.12 2.03; N 0.87 3.22 0.36; H 1.48 1.50 2.66; H -0.88 -1.02 3.12; Si 2.38 1.16 -2.23; N -0.34 -1.43 -3.17"}, "highest_top": {"distance_from_the_lowest_site_Å": 3.1, "film's_bonds_changed_since_then": "none", "neighbours_Å": "C 2.02, H 2.04, H 2.22", "guest's_Bader_charge_e": 1.12, "cell's_moment_μB": 4.0, "guest's_Hirshfeld_moment_μB": 3.94, "lowest_empty_level": {"over_the_film's_valence_edge_eV": 0.99, "share_on_the_guest": 0.54}, "film's_strain_energy_eV": 1.03, "atoms_within_3.6_Å_of_the_guest_xyz": "C 1.18 0.17 -1.64; H -1.81 0.74 -0.58; H -0.47 0.43 2.13; H 1.91 0.87 -1.21; H -0.45 -2.22 1.05; H -1.95 -1.25 1.14; C -1.70 1.18 -1.60; C -1.54 -2.24 0.87; Si -0.12 1.09 -2.67; H 2.75 0.92 0.75; N -1.78 -1.44 -2.14; H 2.42 0.42 1.96; H -2.01 2.21 -1.44; Si -2.10 -2.64 -0.95; H 1.54 -3.13 0.67"}, "hops": [{"top_eV": 2.57, "neighbours_at_the_top_Å": "H 1.80, C 2.02, H 2.28", "next_site_eV": 2.09, "neighbours_there_Å": "H 1.69, C 2.15, N 2.30", "guest_moves_Å": 2.3, "film's_largest_move_Å": 2.1, "lesser_sites_passed": 3}, {"top_eV": 2.8, "neighbours_at_the_top_Å": "C 2.02, H 2.04, H 2.22", "next_site_eV": 2.34, "neighbours_there_Å": "N 2.08, C 2.17, H 2.21, N 2.54, Si 2.71", "guest_moves_Å": 3.1, "film's_largest_move_Å": 1.2, "lesser_sites_passed": 1}, {"top_eV": 2.7, "neighbours_at_the_top_Å": "H 1.94, N 2.06, N 2.43, N 2.47, N 2.59", "next_site_eV": 1.86, "neighbours_there_Å": "N 2.05, N 2.15, H 2.27, N 2.30, N 2.31, C 2.55", "guest_moves_Å": 2.0, "film's_largest_move_Å": 1.2, "lesser_sites_passed": 2}, {"top_eV": 2.48, "top_is": "the highest point of a pull or a band, as no saddle converged", "neighbours_at_the_top_Å": "N 2.01, N 2.14, N 2.18, C 2.32, Si 2.55, N 2.62", "next_site_eV": 2.03, "neighbours_there_Å": "N 2.03, N 2.12, N 2.19, N 2.26, N 2.38", "guest_moves_Å": 3.1, "film's_largest_move_Å": 1.1}, {"top_eV": 2.46, "neighbours_at_the_top_Å": "N 2.03, N 2.15, N 2.25, N 2.25, N 2.29, Si 2.45", "next_site_eV": 0.4, "neighbours_there_Å": "N 2.08, N 2.08, N 2.09, N 2.29, N 2.69, Si 2.87", "guest_moves_Å": 0.8, "film's_largest_move_Å": 1.3}, {"top_eV": 2.34, "neighbours_at_the_top_Å": "N 1.89, N 2.02, C 2.17, N 2.69, C 2.70, Si 2.74", "next_site_eV": 1.5, "neighbours_there_Å": "N 1.91, C 2.24, N 2.38, N 2.41, Si 2.48, C 2.67, Si 2.87", "guest_moves_Å": 2.9, "film's_largest_move_Å": 0.3}], "film's_bonds_changed_at_the_end": {"broken": {"Si–N": 1}, "made": {"Si–C": 1, "Si–N": 1}}, "lasting_change_in_the_film_eV": 0.73}}, "cell 2": {"search": "5 paths that a learned potential proposed, 560 pulls (138 of them drawing together atoms of the film that had lost a bond) and 12 bands met 184 sites and 51 converged saddles, in 20,433 force calls, of which the last 7,447 gained little or nothing.", "barrier_eV": {"r²SCAN": 3.49, "r²SCAN+rVV10": 3.48, "PBEsol": 3.72, "HSE06": 3.44, "DD-PBE0": 3.46}, "r²SCAN": {"lowest_site": {"film's_bonds_changed": {"broken": {"Si–N": 2, "Si–C": 1}}, "neighbours_Å": "H 1.92, N 2.06, N 2.06, Si 2.34, Si 2.34, C 2.37", "guest's_Bader_charge_e": 0.97, "cell's_moment_μB": 2.0, "guest's_Hirshfeld_moment_μB": 2.18, "highest_filled_level": {"over_the_film's_valence_edge_eV": 0.99, "share_on_the_guest": 0.36}, "lowest_empty_level": {"over_the_film's_valence_edge_eV": 2.72, "share_on_the_guest": 0.55}, "film's_strain_energy_eV": 2.35, "atoms_within_3.6_Å_of_the_guest_xyz": "H -0.57 1.76 -0.51; N 0.18 -2.05 0.09; N -1.13 -0.34 -1.69; Si -1.09 -0.46 2.01; Si 2.30 0.40 -0.07; C 1.80 -0.27 1.51; Si -0.84 1.31 -1.98; N 2.29 -0.92 -1.23; Si 1.06 -1.95 1.67; N 0.85 1.26 -2.57; Si 1.39 -2.43 -1.14; Si -1.56 -2.66 0.27; Si 1.52 -0.42 -2.71; N -2.43 -1.53 1.29; H -1.88 2.25 1.41; Si -1.18 -1.89 -2.50; H -2.95 1.63 0.16; H 0.37 1.36 3.08; C -0.18 -1.86 2.93"}, "highest_top": {"distance_from_the_lowest_site_Å": 8.0, "film's_bonds_changed_since_then": {"broken": {"Si–C": 2, "Si–N": 1}, "made": {"Si–N": 1, "Si–C": 1}}, "neighbours_Å": "H 2.02, N 2.04, N 2.06, Si 2.45, C 2.68, C 2.73", "guest's_Bader_charge_e": 1.15, "cell's_moment_μB": 4.0, "guest's_Hirshfeld_moment_μB": 3.19, "lowest_empty_level": {"over_the_film's_valence_edge_eV": 1.71, "share_on_the_guest": 0.58}, "film's_strain_energy_eV": 4.1, "atoms_within_3.6_Å_of_the_guest_xyz": "H -1.02 0.15 1.73; N 0.01 0.18 -2.03; N -1.27 -1.62 -0.02; Si -1.07 -1.42 1.60; H -0.88 -0.28 -2.23; Si 2.23 0.28 0.97; H 0.23 -2.41 -0.78; C 0.70 -1.77 1.89; C 2.54 -0.19 -0.98; Si 1.35 -0.96 -2.18; H 1.00 2.44 1.36; H -1.40 2.28 -1.59; C 0.81 -2.63 -1.69; C 2.04 2.13 1.53; H 3.06 0.66 -1.45; N -0.62 2.67 -2.11; H 3.25 -1.00 -0.81; Si 0.11 1.55 -3.20; Si -2.48 -2.44 -0.82"}, "hops": [{"top_eV": 2.14, "neighbours_at_the_top_Å": "H 1.74, N 2.15, Si 2.25", "next_site_eV": 1.68, "neighbours_there_Å": "H 1.87, N 1.91, N 2.25, Si 2.33, C 2.35", "guest_moves_Å": 2.7, "film's_largest_move_Å": 0.9}, {"top_eV": 3.14, "neighbours_at_the_top_Å": "H 1.68, H 1.85, N 2.04, N 2.06", "next_site_eV": 1.84, "neighbours_there_Å": "H 1.60, H 1.90, N 1.96, N 2.02, C 2.23", "guest_moves_Å": 1.4, "film's_largest_move_Å": 2.4, "lesser_sites_passed": 4}, {"top_eV": 3.39, "neighbours_at_the_top_Å": "H 1.58, N 2.10, C 2.11, C 2.18", "next_site_eV": 1.96, "neighbours_there_Å": "H 1.63, C 2.07, C 2.08, N 2.19, H 2.26", "guest_moves_Å": 2.2, "film's_largest_move_Å": 2.0, "lesser_sites_passed": 1}, {"top_eV": 2.72, "neighbours_at_the_top_Å": "H 1.79, C 2.08, N 2.16, H 2.16, Si 2.68", "next_site_eV": 2.18, "neighbours_there_Å": "H 1.98, C 2.12, C 2.16, Si 2.36, N 2.57", "guest_moves_Å": 0.9, "film's_largest_move_Å": 1.5, "lesser_sites_passed": 1}, {"top_eV": 3.49, "neighbours_at_the_top_Å": "H 2.02, N 2.04, N 2.06, Si 2.45, C 2.68, C 2.73", "next_site_eV": 1.75, "neighbours_there_Å": "N 1.99, H 2.01, N 2.04, N 2.67", "guest_moves_Å": 4.9, "film's_largest_move_Å": 1.3, "lesser_sites_passed": 5}, {"top_eV": 2.46, "neighbours_at_the_top_Å": "N 2.14, N 2.28, N 2.45, N 2.46, N 2.58, N 2.68, Si 2.79", "next_site_eV": 2.32, "neighbours_there_Å": "N 2.17, N 2.20, N 2.28, N 2.38, N 2.51, Si 2.69", "guest_moves_Å": 1.5, "film's_largest_move_Å": 1.6}], "film's_bonds_changed_at_the_end": {"broken": {"Si–C": 1, "Si–N": 1}, "made": {"Si–N": 1, "Si–C": 1}}, "lasting_change_in_the_film_eV": -0.25}}}, "doubts": ["Some of these results are doubtful; see the notes after them."], "notes_on_the_results": {"doubts": ["At the lowest site in cell 1, the guest binds to or undoes a flaw of the cell's own (C with 5 bonds, N with 2 bonds), which may hold some of the charge, and may be rarer in a real film.", "In cell 1 the guest leaves the film damaged, so a lower way probably exists, which may be a collective one.", "At the highest top in cell 2, in r²SCAN, r²SCAN+rVV10, PBEsol, HSE06 and DD-PBE0, much of the spin lies in the film, away from the guest.", "At the highest top in cell 2, the state in r²SCAN, r²SCAN+rVV10, PBEsol, HSE06 and DD-PBE0 has a moment of about 4 μB, but the structure was found with 2.", "At the lowest site in cell 2, the guest binds to or undoes a flaw of the cell's own (N with 4 bonds, Si with 5 bonds), which may hold some of the charge, and may be rarer in a real film."]}, "run_times": ["further relaxations at one charge, in r²SCAN at the searches' cutoff, in our DFT code, 2 runs (133 atoms): 107 to 227 s each on one H100.", "a stretch of the search for hops, in r²SCAN at the searches' cutoff, in our DFT code, 5 runs (133 atoms): 176 to 4,241 s each on one H100.", "searches for saddles and their ends with a learned potential, and not DFT, 4 runs (133 atoms): 557 to 714 s each on one shared H100.", "saddles from proposed paths, in r²SCAN at the searches' cutoff, in our DFT code, 2 runs (133 atoms): 538 to 704 s each on one H100.", "bands that could complete a lower chain, in r²SCAN at the searches' cutoff, in our DFT code (133 atoms): 129 s on one H100.", "single points in r²SCAN, with the search for lower states, in our DFT code, 8 runs (132 to 133 atoms): 139 to 815 s each on 8 vCPUs (AMD EPYC 9755).", "single points in r²SCAN, then r²SCAN+rVV10, then PBEsol, with the search for lower states, in our DFT code, 6 runs (133 atoms): 249 to 344 s each on 8 vCPUs (AMD EPYC 9755).", "single points in HSE06, then DD-PBE0, with the search for lower states, in our DFT code, 6 runs (133 atoms): 27 to 40 s each on one H100.", "relaxations of the film with the guest taken out, in r²SCAN at the searches' cutoff, in our DFT code, 2 runs (132 atoms): 224 to 325 s each on 4 vCPUs (AMD EPYC 9755)."]}